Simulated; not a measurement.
{"formula": "V12AlGe3", "space_group": "Pmmm", "property": "electric field gradients and quadrupole couplings", "method": {"name": "r²SCAN", "program": "dft", "known_error": "In our tests on 74 crystals, none a known magnet or with a U, 83 quadrupole couplings lay typically 10% from the measured ones, but small ones can be far off, and in four salts with nearly degenerate d orbitals Fe's Mössbauer splittings were mostly 1.6 to 3 times too large."}, "notes": ["The gradients are for atoms at rest. Vzz is the tensor's principal value of largest size. A coupling is the size of eQVzz/h, for the isotope's tabulated quadrupole moment Q (Stone, IAEA, INDC(NDS)-0833, 2021). A site's number counts its element's sites in the structure's order.", "The gradients are those of the magnetic state, whose order, uneven filling of the orbitals or slight distortion can give a site a gradient or an asymmetry that the structure's symmetry forbids. Where it makes a site's atoms differ, the largest is given. An NQR line leaves out the hyperfine field of that order, which would split it."], "caution": "The crystal's structure or ground state is in some doubt; see the notes after the results.", "structure": {"cell": {"a": 4.766, "b": 4.766, "c": 9.497}, "sites": [["V", "2m", 0, 0.2525, 0], ["V", "2n", 0, 0.2521, 0.5], ["V", "2s", 0.5, 0, 0.1261], ["V", "2s", 0.5, 0, 0.3747], ["V", "4x", 0.2485, 0.5, 0.2517], ["Al", "1f", 0.5, 0.5, 0], ["Ge", "1h", 0.5, 0.5, 0.5], ["Ge", "2q", 0, 0, 0.251]], "relaxed_in": "r²SCAN", "starting_structure": "a calculated one from the Materials Project"}, "values": {"sites": {"V1": {"Vzz_1e21_V_per_m2": -2.22, "asymmetry": 0.65, "isotope": "51V", "quadrupole_coupling_size_MHz": 2.8, "highest_NQR_line_MHz": 0.573}, "V2": {"Vzz_1e21_V_per_m2": 0.79, "asymmetry": 0.44, "isotope": "51V", "quadrupole_coupling_size_MHz": 0.987, "highest_NQR_line_MHz": 0.207}, "V3": {"Vzz_1e21_V_per_m2": -2.38, "asymmetry": 0.61, "isotope": "51V", "quadrupole_coupling_size_MHz": 2.99, "highest_NQR_line_MHz": 0.616}, "V4": {"Vzz_1e21_V_per_m2": 0.91, "asymmetry": 0.43, "isotope": "51V", "quadrupole_coupling_size_MHz": 1.14, "highest_NQR_line_MHz": 0.239}, "V5": {"Vzz_1e21_V_per_m2": -1.35, "asymmetry": 0.53, "isotope": "51V", "quadrupole_coupling_size_MHz": 1.69, "highest_NQR_line_MHz": 0.352}, "Al": {"Vzz_1e21_V_per_m2": 0.16, "asymmetry": 0.34, "Vzz_axis": "along c", "isotope": "27Al", "quadrupole_coupling_size_MHz": 0.578, "highest_NQR_line_MHz": 0.17}, "Ge1": {"Vzz_1e21_V_per_m2": -0.63, "asymmetry": 0.66, "isotope": "73Ge", "quadrupole_coupling_size_MHz": 2.97, "highest_NQR_line_MHz": 0.477}, "Ge2": {"Vzz_1e21_V_per_m2": -0.14, "asymmetry": 0.35, "isotope": "73Ge", "quadrupole_coupling_size_MHz": 0.647, "highest_NQR_line_MHz": 0.107}}}, "ground_state": {"method": "r²SCAN", "program": "dft", "energy_above_hull_meV_per_atom": 26, "magnetic_order": "antiferromagnetic", "kind_of_order_is_decided_in_this_method": false}, "notes_on_the_results": {"notes": ["By Löwdin's projections, Al's p orbital along the axis of Vzz holds 0.95 electrons, and the two across it 0.95 each on average. These counts move charge from anions to cations, so they compare only between sites with like neighbours, and to about 0.03 electron. In our tests an imbalance of under 0.2 electron followed the gradient poorly.", "At V1, V2, V3, V4, V5, Ge1 and Ge2, a coarser mesh of k-points may change the gradient by up to a quarter, or by 0.04 × 10²¹ V/m² where it is small.", "The remaining notes are on the crystal's structure and ground state.", "The magnetic order is undecided, since the lowest states are too close to rank with confidence. DFT often gives a metal weak moments that the real one lacks, so this one's may not be real."]}, "run_times": {"this_property": ["r²SCAN single point with electric field gradients, 2 runs (32 atoms, spin-polarised): 4.2 min (108 k-points) and 9.0 min (224 k-points) on 16 vCPUs (AMD EPYC).", "r²SCAN single point (32 atoms, 216 k-points, spin-polarised): 11 min on 16 vCPUs (AMD EPYC).", "Together these used 6.5 vCPU-hours."]}}